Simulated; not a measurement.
{"formula": "Ca3Lu4O9", "space_group": "R3", "property": "Seebeck coefficient against doping and temperature", "of": {"carriers": "holes"}, "method": {"name": "Boltzmann equation at a constant relaxation time, on r²SCAN's bands with spin–orbit coupling", "program": "The DFT code and BoltzTraP2 26.3.1", "known_error": "In our only tests with gaps over 1 eV in r²SCAN, on three oxides and TiCoSb, whose gaps reach 2.2 eV, it fell short of all 14 measured coefficients, typically by a third. Our checks add no k-points between the lines that a note describes, so a value can occasionally be off by several times what they show, above all where many bands cross near an edge, as in a supercell."}, "notes": ["r²SCAN puts lutetium's filled 4f level too high, which may make the holes too heavy. In our tests on 66 wide-gap oxides of Lu, their conductivity mass in r²SCAN was typically 1.5 times that on HSE06's bands, and in 20 it was over twice that.", "Each mass is that of one parabolic band with as many holes and the same conductivity or Seebeck coefficient.", "The values without an axis are for grains of all orientations side by side.", "While one sign of carrier conducts, the coefficient depends on how the relaxation time changes with energy, and not on its length. The second set of values has scattering in proportion to the density of states, which in doped crystals missed measurements by more, nearly always falling short, and sometimes had the wrong sign.", "Doping only moves the Fermi level in the static crystal's bands, which is crude at 10²¹ per cm³. Phonon drag and polarons are left out, and whether the crystal can be so doped or so heated isn't calculated.", "The remaining notes are on the crystal's structure and ground state.", "The gap in r²SCAN is typically 20 to 30% too narrow, by our tests."], "caution": "Some of these results are doubtful; see the notes after them.", "values": {"net_doping_per_cm3": [1e+18, 1e+19, 1e+20, 1e+21], "seebeck_coefficient_microvolt_per_K": {"300 K": [690, 492, 299, 130], "600 K": [782, 584, 386, 193], "900 K": [824, 625, 427, 230]}, "seebeck_coefficient_with_scattering_by_density_of_states_microvolt_per_K": {"300 K": [603, 405, 210, 43], "600 K": [714, 515, 318, 128], "900 K": [771, 573, 375, 180]}, "seebeck_coefficient_by_axis_microvolt_per_K": {"a": {"300 K": [725, 526, 332, 153], "600 K": [797, 599, 401, 204], "900 K": [829, 631, 432, 234]}, "c": {"300 K": [663, 465, 271, 103], "600 K": [764, 566, 368, 177], "900 K": [816, 618, 420, 225]}}, "conductivity_over_relaxation_time_1e18_per_ohm_m_s": {"300 K": [0.0046, 0.046, 0.44, 3.2], "600 K": [0.0022, 0.022, 0.21, 1.9], "900 K": [0.0014, 0.014, 0.14, 1.2]}, "conductivity_over_relaxation_time_by_axis_1e18_per_ohm_m_s": {"a": {"300 K": [0.0031, 0.031, 0.3, 2.6], "600 K": [0.0018, 0.018, 0.18, 1.6], "900 K": [0.0012, 0.012, 0.12, 1.1]}, "c": {"300 K": [0.0077, 0.076, 0.71, 4.4], "600 K": [0.003, 0.03, 0.29, 2.4], "900 K": [0.0018, 0.018, 0.18, 1.6]}}, "fermi_level_below_the_valence_band_top_eV": {"300 K": [-0.15, -0.09, -0.03, 0.04], "600 K": [-0.37, -0.25, -0.14, -0.01], "900 K": [-0.62, -0.44, -0.26, -0.08]}, "conductivity_mass_in_electron_masses": {"300 K": [6.1, 6.2, 6.5, 8.9], "600 K": [13, 13, 13, 15], "900 K": [20, 20, 21, 23]}, "seebeck_mass_in_electron_masses": {"300 K": [4.6, 4.6, 4.7, 5.0], "600 K": [4.7, 4.7, 4.7, 4.5], "900 K": [4.3, 4.3, 4.3, 4.1]}, "highest_power_factor_over_relaxation_time_1e10_W_per_m_K2_s": {"300 K": 5.7, "600 K": 6.9, "900 K": 6.6}, "doping_at_that_power_factor_per_cm3": {"300 K": 5e+20, "600 K": 1e+21, "900 K": 1e+21}, "seebeck_coefficient_at_that_power_factor_microvolt_per_K": {"300 K": 171, "600 K": 193, "900 K": 230}, "gap_of_these_bands_eV": 3.95}, "structure": {"cell": {"a": 5.705, "c": 24.493}, "sites": [["Ca", "3a", 0, 0, 0], ["Ca", "3a", 0, 0, 0.1749], ["Ca", "3a", 0, 0, 0.5614], ["Lu", "3a", 0, 0, 0.3054], ["Lu", "3a", 0, 0, 0.4308], ["Lu", "3a", 0, 0, 0.7431], ["Lu", "3a", 0, 0, 0.8702], ["O", "9b", 0.0246, 0.7167, 0.3701], ["O", "9b", 0.0585, 0.3444, 0.4793], ["O", "9b", 0.0575, 0.7159, 0.919]], "relaxed_in": "r²SCAN", "starting_structure": "a guess, made by putting other elements into another crystal's structure, and relaxing or resizing it with learned potentials"}, "ground_state": {"method": "r²SCAN", "program": "dft", "energy_above_hull_meV_per_atom": 96, "magnetic_order": "none"}, "notes_on_the_results": {"notes": ["The holes are so heavy that they may hop rather than move in bands, which the calculation assumes.", "The bands have a gap of 3.95 eV, against a gap of 4.15 eV without spin–orbit coupling.", "Within 0.3 eV of their top, the valence bands have maxima at Γ (one valley), at the zone-boundary point k = (0, 0, 1.5) (one valley, in one spin–orbit branch, 0.06 eV lower), at a point near k = (0, 0, 0.96) (one valley, in one spin–orbit branch, 0.14 eV lower), at Γ (one valley, in one spin–orbit branch, 0.16 eV lower) and further off at other points. Here k is in the reciprocal axes of the conventional cell. Valleys with a barrier of under 15 meV between them count as one. Where the coupling parts the spins, a valley that is named for a point may lie beside it. Where two bands cross, the interpolation can make the crossing look like a valley.", "The sums count the calculated bands' states within 1.2 eV of the band edges, with BoltzTraP2's limit on the Fermi function's argument (fd._FD_XMAX) set to 60. For the second set, our script finds the mean squared velocity at each energy in bins of 0.005 meV, on up to eight randomly shifted k-meshes.", "BoltzTraP2 interpolated the bands from 297 k-points that symmetry leaves distinct, and misses further points near the edges by about 1 meV. The crystal's lattice planes lie up to 8.2 Å apart, so each k-point near a band edge was put on a line of 16 across the zone, at right angles to those planes. As a check, the sums were repeated with lines of half as many, and with a Fourier series that is smoother from one line to the next, each time with other random shifts. That changes the given tables of Seebeck coefficients and conductivities by 4% or less, with a coefficient's size taken as at least 86 μV/K and at most 500.", "The highest power factor is sought among the dopings of 10¹⁷ to 10²¹ per cm³ that give the coefficient the carriers' own sign, and leave the Fermi level within 0.5 eV of the gap. At 600 and 900 K it is still rising at one of those limits."]}, "run_times": {"this_property": ["r²SCAN+SOC single point with band energies, 3 runs (16 atoms, 49 k-points): from 18 s (bands at 28 k-points) to 49 s (bands at 48 k-points) on 16 vCPUs, summing to 1.8 min.", "r²SCAN+SOC single point with band energies (16 atoms, 49 k-points, bands at 212 k-points): 6.1 min on 16 vCPUs (Intel Xeon).", "BoltzTraP2, band interpolation and Boltzmann transport, 3 runs (16 atoms, 42 bands): from 60 s (297 irreducible k-points) to 77 s (201 irreducible k-points) on 4 vCPUs (AMD EPYC), summing to 3.4 min.", "BoltzTraP2, band interpolation and search for valleys (16 atoms, 42 bands, 91 irreducible k-points): 2 s on 4 vCPUs (AMD EPYC).", "Together these used 2.3 vCPU-hours."]}}